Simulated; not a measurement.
{"material": "GaN with Be on 4.17% of the cation sites and Ti on 4.17% of the cation sites, stress-free", "wanted": "its permittivity, stiffness and piezoelectric constants", "series": ["GaN with 2 X on cation sites and 2 Ti on cation sites, in a cell of 48 formula units, stress-free: the element X changes", "GaN with 2 Be on cation sites and 2 X on cation sites, in a cell of 48 formula units, stress-free: the element X changes", "GaN with n Be on cation sites and n Ti on cation sites, in a cell of 48 formula units, stress-free: the number n changes"], "method": "Plane-wave PAW DFT in our DFT code, at 0 K, in a neutral periodic cell of 48 formula units, Ga44Be2Ti2N48, with a smooth cutoff centred at 570 eV (510 in HSE06). Structures were searched with the learned potential PET-MAD, and relaxed on the forces of r²SCAN+rVV10. The cations are in one fixed quasi-random arrangement. The cell's a and c are relaxed, and it keeps its hexagonal shape. Values in r²SCAN, PBEsol, LDA and HSE06 are each relaxed again in that functional, on its own lattice. Gaps are between the last filled and the first empty level on four k-points that include Γ, after a search for lower electronic states. Optical permittivities and Born charges are by perturbation theory, on k-points that our DFT code refines. The ions' harmonic response, the stiffness and the Berry phases are by finite differences on a shifted 2×2×2 k-mesh, and in HSE06 on those four points.", "definitions": "Permittivities are relative and at fixed strain, stiffnesses are at fixed field, and piezoelectric constants are the proper ones. All are those of one domain, with no part from moving walls, hopping defects or a change of phase. Axis 3 is c, from a cation to the anion that it bonds along c, and the tensors are averaged about it. d33f = e33/C33 and e31f = e31 − e33·C13/C33 are a clamped film's, kt² = e33²/(e33² + ε₀·ε33·C33), and the sound speed is the longitudinal one at open circuit. The effective polar frequency is that at which one vibration with all the Born charges' strength would give the ions' part of the permittivity. The shifts are means along axis 3, for a field or a strain along it, and linearity is tested only there. Coordinations are Hoppe's effective ones.", "known_errors": ["Mean errors of r²SCAN+rVV10 against measurements at room temperature, with marks that were set beforehand: undoped wurtzites' stiffness, 5% on 15 values (mark 10%); undoped wurtzites' piezoelectric constants, 17% on 6 values (mark 20%); undoped wurtzites' static permittivity, 8% on 5 values (mark 15%); d33 in wurtzite alloys other than AlScN, 57% on 4 values (mark 30%), which misses; their gain in d33, 37% on 6 changes with doping (mark 50%); wurtzites' optical permittivity, 12% on 11 values (mark 10%) and 37% on 5 changes with doping (mark 50%), which misses.", "For GaN alone, the sizes were off by these amounts: static permittivity +0 to +1% (2 values); stiffness −2 to +5% (5 values); optical permittivity +1% (1 value).", "Most alloys' measured values are films' or resonators', and laboratories differ by up to about half, so that error may not all be the method's. Strained films, GaN's piezoelectric constants and hosts other than AlN, GaN and ZnO weren't checked against measurements.", "Against denser k-meshes, in three alloys, the semilocal permittivities, stiffnesses and e33 moved by 0.2% at most, and the shears' e by under 2%.", "In 8 polar cells VASP, along our DFT code's patterns of shifts, differed on average by 12.6% in the ions' part of ε33, 1.2% in e33 and 0.3% in C33.", "In 12 nitride alloys, the standard deviation between two or three quasi-random arrangements was 0 to 8% in e33, 1 to 12% in d33f and 0 to 5% in ε33."], "phases": {"wurtzite": {"static_permittivity_33": {"r²SCAN+rVV10": 11.16, "r²SCAN": 11.26, "PBEsol": 11.84, "LDA": 11.36, "HSE06": 10.93}, "static_permittivity_11": {"r²SCAN+rVV10": 9.94, "r²SCAN": 10.01, "PBEsol": 10.52, "LDA": 10.14, "HSE06": 9.68}, "optical_permittivity_33": {"r²SCAN+rVV10": 5.68, "r²SCAN": 5.67, "PBEsol": 6.18, "LDA": 6.0, "HSE06": 5.34}, "optical_permittivity_11": {"r²SCAN+rVV10": 5.49, "r²SCAN": 5.48, "PBEsol": 5.96, "LDA": 5.79, "HSE06": 5.18}, "e33_C_per_m2": {"r²SCAN+rVV10": 0.77, "r²SCAN": 0.7, "PBEsol": 0.74, "LDA": 0.8, "HSE06": 0.74}, "e31_C_per_m2": {"r²SCAN+rVV10": -0.39, "r²SCAN": -0.35, "PBEsol": -0.38, "LDA": -0.42, "HSE06": -0.35}, "e15_C_per_m2": {"r²SCAN+rVV10": -0.26, "r²SCAN": -0.23, "PBEsol": -0.25, "LDA": -0.28, "HSE06": -0.24}, "d33_pm_per_V": {"r²SCAN+rVV10": 2.7, "r²SCAN": 2.5, "PBEsol": 2.7, "LDA": 2.8, "HSE06": 2.6}, "d31_pm_per_V": {"r²SCAN+rVV10": -1.3, "r²SCAN": -1.2, "PBEsol": -1.4, "LDA": -1.4, "HSE06": -1.2}, "d15_pm_per_V": {"r²SCAN+rVV10": -2.8, "r²SCAN": -2.5, "PBEsol": -2.8, "LDA": -3.0, "HSE06": -2.5}, "d33f_pm_per_V": {"r²SCAN+rVV10": 1.98, "r²SCAN": 1.83, "PBEsol": 2.01, "LDA": 2.05, "HSE06": 1.92}, "e31f_C_per_m2": {"r²SCAN+rVV10": -0.59, "r²SCAN": -0.53, "PBEsol": -0.58, "LDA": -0.63, "HSE06": -0.55}, "thickness_coupling_kt2_percent": {"r²SCAN+rVV10": 1.5, "r²SCAN": 1.3, "PBEsol": 1.4, "LDA": 1.6, "HSE06": 1.5}, "C33_GPa": {"r²SCAN+rVV10": 389, "r²SCAN": 384, "PBEsol": 368, "LDA": 393, "HSE06": 387}, "C11_GPa": {"r²SCAN+rVV10": 356, "r²SCAN": 353, "PBEsol": 336, "LDA": 357, "HSE06": 359}, "C12_GPa": {"r²SCAN+rVV10": 136, "r²SCAN": 132, "PBEsol": 128, "LDA": 138, "HSE06": 133}, "C13_GPa": {"r²SCAN+rVV10": 102, "r²SCAN": 99, "PBEsol": 97, "LDA": 105, "HSE06": 101}, "C44_GPa": {"r²SCAN+rVV10": 95, "r²SCAN": 95, "PBEsol": 89, "LDA": 93, "HSE06": 98}, "sound_speed_along_c_km_per_s": {"r²SCAN+rVV10": 8.14, "r²SCAN": 8.11, "PBEsol": 7.93, "LDA": 8.1, "HSE06": 8.14}, "gap_eV": {"r²SCAN+rVV10": 2.54, "r²SCAN": 2.54, "PBEsol": 2.06, "LDA": 2.29, "HSE06": 3.39}, "lattice_constants_A": {"r²SCAN+rVV10": [3.168, 5.15], "r²SCAN": [3.175, 5.16], "PBEsol": [3.173, 5.16], "LDA": [3.144, 5.115], "HSE06": [3.176, 5.152]}, "what_explains_them_in_r²SCAN+rVV10": {"c_over_a": 1.625, "mean_u": 0.377, "least_and_most_buckling_of_a_column_A": [0.61, 0.71], "volume_per_cation_site_A3": 22.39, "density_g_per_cm3": 5.955, "by_element": {"Ga": {"coordination": 4.0, "bond_A": 1.943, "bader_charge_e": 1.66, "born_charge_11_33_e": [2.65, 2.79], "shift_against_N_pm_per_MV_per_cm": 0.24, "shift_against_N_pm_per_percent_of_strain": 0.86}, "Be": {"coordination": 3.9, "bond_A": 1.817, "bader_charge_e": 1.73, "born_charge_11_33_e": [1.87, 1.99], "shift_against_N_pm_per_MV_per_cm": 0.27, "shift_against_N_pm_per_percent_of_strain": 0.02}, "Ti": {"coordination": 4.0, "bond_A": 1.924, "bader_charge_e": 2.05, "born_charge_11_33_e": [3.27, 3.75], "shift_against_N_pm_per_MV_per_cm": 0.21, "shift_against_N_pm_per_percent_of_strain": 1.19}, "N": {"coordination": 4.0, "bond_A": 1.936, "bader_charge_e": -1.68, "born_charge_11_33_e": [-2.65, -2.79]}}, "effective_polar_frequency_11_33_per_cm": [555, 529], "ions'_part_of_the_permittivity_33": {"linear": 5.47, "between fields of ±1 MV/cm": 5.48}, "with_the_ions_clamped": {"e33_C_per_m2": -0.92, "C33_GPa": 459}, "ions'_part_of_e33_C_per_m2": {"linear": 1.69, "between strains of ±0.5%": 1.68}}, "second_code": {"method": "VASP 6.6.1, in r²SCAN+rVV10 at 600 eV on a shifted 2×2×2 k-mesh, from its own forces, stresses and Berry phases at our DFT code's structure, with the ions free only along our DFT code's patterns of shifts", "no_result": "VASP's electrons didn't converge."}}}, "changes": {"from": "GaN, stress-free", "the wurtzite phase's static permittivity along c": {"r²SCAN+rVV10": 0.62, "r²SCAN": 0.63, "PBEsol": 0.65, "LDA": 0.66, "HSE06": 0.65, "methods_agree_on_the_sign": "yes"}, "the wurtzite phase's e33, in C/m²": {"r²SCAN+rVV10": -0.02, "r²SCAN": -0.03, "PBEsol": -0.01, "LDA": -0.01, "HSE06": -0.03, "methods_agree_on_the_sign": "too close to tell"}, "the wurtzite phase's d33 with its plane clamped, in pm/V": {"r²SCAN+rVV10": 0.02, "r²SCAN": 0.01, "PBEsol": 0.05, "LDA": 0.07, "HSE06": 0.0, "methods_agree_on_the_sign": "too close to tell"}, "the wurtzite phase's thickness coupling kt², in %": {"r²SCAN+rVV10": -0.1, "r²SCAN": -0.1, "PBEsol": -0.1, "LDA": -0.1, "HSE06": -0.1, "methods_agree_on_the_sign": "too close to tell"}, "the wurtzite phase's C33, in GPa": {"r²SCAN+rVV10": -15, "r²SCAN": -15, "PBEsol": -14, "LDA": -16, "HSE06": -14, "methods_agree_on_the_sign": "yes"}}, "r²SCAN+rVV10_structure_of_the_wurtzite_phase": {"cell_A": [[9.505, 0.0, 0.0], [0.0, 10.976, 0.0], [0.0, 0.0, 10.3]], "fractional_positions": {"Ga": "0.0013 0.9994 0.9996; 0.1681 0.2488 0.9993; 0.0004 0.1664 0.2501; 0.1673 0.4151 0.2483; 0.0047 0.9996 0.5005; 0.1700 0.2423 0.5009; 0.9998 0.1661 0.7503; 0.1685 0.4148 0.7496; 0.0004 0.4997 0.9995; 0.1672 0.7515 0.9990; 0.0030 0.6666 0.2514; 0.1696 0.9189 0.2558; 0.9991 0.5006 0.5022; 0.1677 0.7566 0.5014; 0.0004 0.6671 0.7500; 0.1715 0.9197 0.7458; 0.3332 0.0009 0.9988; 0.4988 0.2520 0.9948; 0.3342 0.1644 0.2552; 0.4980 0.4136 0.2481; 0.4970 0.2448 0.5060; 0.3368 0.1670 0.7457; 0.3368 0.4977 0.9944; 0.4991 0.7518 0.9966; 0.3311 0.6656 0.2486; 0.4970 0.9215 0.2561; 0.4972 0.7575 0.5011; 0.3350 0.6649 0.7494; 0.4964 0.9201 0.7455; 0.6654 0.0005 0.9996; 0.8331 0.2495 0.9997; 0.6655 0.1674 0.2502; 0.8346 0.4154 0.2510; 0.6620 0.0009 0.5007; 0.8333 0.2491 0.5012; 0.6633 0.1708 0.7496; 0.8291 0.4166 0.7499; 0.6628 0.4971 0.9925; 0.8336 0.7503 0.9973; 0.8334 0.9199 0.2518; 0.6651 0.4970 0.5070; 0.8346 0.7517 0.5013; 0.6637 0.6626 0.7495; 0.8319 0.9175 0.7497", "Be": "0.3334 0.0012 0.5022; 0.5042 0.4127 0.7512", "Ti": "0.3350 0.4981 0.5034; 0.6659 0.6663 0.2483", "N": "0.0010 0.9991 0.1891; 0.1678 0.2491 0.1892; 0.9995 0.1668 0.4382; 0.1686 0.4155 0.4401; 0.9996 0.9992 0.6890; 0.1660 0.2494 0.6885; 0.0001 0.1664 0.9394; 0.1668 0.4164 0.9382; 0.0004 0.5002 0.1895; 0.1672 0.7515 0.1891; 0.0016 0.6678 0.4395; 0.1770 0.9222 0.4431; 0.9997 0.4997 0.6898; 0.1678 0.7494 0.6893; 0.0003 0.6668 0.9395; 0.1674 0.9169 0.9364; 0.3332 0.0002 0.1864; 0.4990 0.2495 0.1864; 0.3346 0.1568 0.4427; 0.4986 0.4153 0.4373; 0.3340 0.0021 0.6772; 0.5002 0.2609 0.6927; 0.3332 0.1662 0.9362; 0.4997 0.4160 0.9265; 0.3337 0.4997 0.1864; 0.5004 0.7507 0.1899; 0.3335 0.6646 0.4394; 0.4902 0.9224 0.4427; 0.3408 0.4958 0.6875; 0.5002 0.7504 0.6883; 0.3334 0.6664 0.9384; 0.4995 0.9172 0.9366; 0.6656 0.9999 0.1892; 0.8332 0.2502 0.1889; 0.6661 0.1679 0.4387; 0.8324 0.4176 0.4395; 0.6662 0.0022 0.6891; 0.8337 0.2501 0.6891; 0.6667 0.1667 0.9389; 0.8336 0.4168 0.9393; 0.6657 0.5005 0.1876; 0.8324 0.7494 0.1898; 0.6649 0.6663 0.4354; 0.8329 0.9175 0.4396; 0.6565 0.4948 0.6932; 0.8313 0.7487 0.6892; 0.6662 0.6666 0.9399; 0.8330 0.9167 0.9393"}}, "run_times": ["one phase's search with PET-MAD, and its r²SCAN+rVV10 relaxations in our DFT code, 2 runs (96 atoms): 133 to 193 s each on 8 vCPUs (AMD EPYC, Intel Xeon).", "r²SCAN+rVV10 relaxations and responses to fields and strains, for 1 phase, in our DFT code (96 atoms): 3,478 s on 16 vCPUs (Intel Xeon 6975P-C).", "the phases relaxed again in r²SCAN, in our DFT code, with steps from PET-MAD (96 atoms): 55 s on 8 vCPUs (AMD EPYC).", "r²SCAN relaxations and responses to fields and strains, for 1 phase, in our DFT code (96 atoms): 1,875 s on 16 vCPUs (Intel Xeon 6975P-C).", "the phases relaxed again in PBEsol, in our DFT code, with steps from PET-MAD (96 atoms): 40 s on 8 vCPUs (Intel Xeon).", "PBEsol relaxations and responses to fields and strains, for 1 phase, in our DFT code (96 atoms): 2,442 s on 16 vCPUs (Intel Xeon).", "the phases relaxed again in LDA, in our DFT code, with steps from PET-MAD (96 atoms): 71 s on 8 vCPUs (Intel Xeon).", "LDA relaxations and responses to fields and strains, for 1 phase, in our DFT code (96 atoms): 875 s on 16 vCPUs (AMD EPYC).", "HSE06 relaxations and responses to fields and strains, for 1 phase, in our DFT code (96 atoms): 9,633 s on 16 vCPUs (Intel Xeon)."]}